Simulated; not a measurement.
{"formula": "GeO2", "space_group": "Pna2_1", "property": "electronic permittivity and Born charges", "method": {"name": "HSE06 perturbation theory, with the ions held, on the structure from r²SCAN", "program": "dft", "known_error": "In our tests of HSE06 on 19 crystals without moments, the electronic permittivity was typically 2% from the measured one, and at worst 35% too low."}, "notes": ["The indices and the reflectance, at normal incidence, hold well below the gap and above the vibrations, and the polarisability is by Clausius and Mossotti's relation. A single permittivity is a mean over directions, and the single index and the reflectance follow from the mean electronic permittivity. The principal indices are listed lowest first, and the birefringence is their spread.", "Tensors have x along a and y in the plane of a and b, and a Born tensor is that of the atom at its site's listed position, with a row for each direction of the field. An element's sites are numbered in the structure's order.", "The structure's stability wasn't tested in HSE06.", "The remaining notes are on the crystal's structure and ground state.", "The gap in r²SCAN is typically 20 to 30% too narrow, by our tests."], "values": {"electronic_permittivity": 2.59, "refractive_index": 1.61, "principal_refractive_indices": [1.606, 1.606, 1.614], "birefringence": 0.008, "reflectance_below_the_gap": 0.054, "electronic_polarisability_Å3_per_formula_unit": 3.82, "electronic_permittivity_tensor": [[2.6, 0, 0], [0, 2.58, 0], [0, 0, 2.58]], "born_charges_e": [{"site": "Ge", "mean": 3.36, "tensor": [[3.42, -0.38, -0.06], [0.48, 3.3, -0.52], [0.12, 0.47, 3.37]]}, {"site": "O1", "mean": -1.69, "tensor": [[-1.09, -0.06, 0.17], [-0.28, -1.66, 0.77], [0.28, 0.79, -2.31]]}, {"site": "O2", "mean": -1.68, "tensor": [[-2.32, 0.78, -0.02], [0.76, -1.65, -0.04], [0.01, -0.04, -1.06]]}]}, "measured": ["Measured on GeO2 (P42/mnm): electronic permittivity 4.4 (along c).", "Measured on GeO2 (P42/mnm): electronic permittivity 4.1 (in the basal plane).", "Measured on GeO2 (amorphous): refractive index 1.607 (at 589 nm).", "Measured on GeO2 (quartz, P3121): refractive index 1.735.", "Measured on GeO2 (hexagonal, P3121): refractive index 1.71.", "Measured on GeO2 (hexagonal, P3121): size of the birefringence 0.04."], "structure": {"cell": {"a": 5.147, "b": 7.116, "c": 5.051}, "sites": [["Ge", "4a", 0.0668, 0.1247, 0], ["O", "4a", 0.0287, 0.08, 0.3379], ["O", "4a", 0.1111, 0.674, 0.4196]], "relaxed_in": "r²SCAN", "starting_structure": "a calculated one from the Alexandria database"}, "ground_state": {"method": "r²SCAN", "program": "dft", "energy_above_hull_meV_per_atom": 73, "magnetic_order": "none"}, "notes_on_the_results": {"notes": ["The remaining notes are on the crystal's structure and ground state.", "The crystal lies 73 meV per atom above another structure of this formula, one from the Materials Project in space group P4_2/mnm."]}, "run_times": {"this_property": ["HSE06 single point (12 atoms, 18 k-points): 9 s on 16 vCPUs (AMD EPYC).", "HSE06 DFPT permittivity and Born charges with their ground state (12 atoms, 18 k-points, further k-points of its own for the field's response): 24 s on 16 vCPUs (AMD EPYC).", "Together these used 8.8 vCPU-minutes."]}}